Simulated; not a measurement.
{"formula": "Ag2BeGeS4", "space_group": "I-4", "property": "relaxed structure and formation energy", "method": {"name": "r²SCAN", "program": "dft", "known_error": "On compounds other than oxides and halides in our tests, it missed measured formation enthalpies by 0.06 eV per atom and volumes by 1.6% on average. Its competing phases and elements may have used any of our builds. Put on one zero, their energies agreed within 0.13 meV per atom in nine of ten, but about one magnetic run in fifty ended in another state."}, "notes": ["A learned potential took the relaxation's first steps, and DFT finished it. No distortion of lower symmetry was looked for, except any that an order of spins or orbitals brings, so the crystal may be unstable against one.", "The hull is built from a list of measured and predicted phases of these elements, in the same method. Most of those were relaxed by a learned potential and then loosely by DFT, which in a few left the potential's cell as it was.", "In our tests the cohesive energies of 22 transition metals missed by 0.4 eV per atom on average, and a compound carries its elements' errors in proportion.", "A label such as Ag1 counts that element's sites, in the structure's order.", "The formation energy is relative to fcc Ag, hcp Be, diamond Ge and orthorhombic S₈.", "Our list of phases has no other structure of this formula, so none was compared.", "r²SCAN puts Cu's and Ag's filled d levels too high, so such a compound's gap is typically 0.6 to 1.1 eV too narrow, and can close."], "structure": {"cell": {"a": 5.67, "c": 9.837}, "sites": [["Ag", "2a", 0, 0, 0], ["Ag", "2c", 0, 0.5, 0.25], ["Be", "2b", 0, 0, 0.5], ["Ge", "2d", 0, 0.5, 0.75], ["S", "8g", 0.194, 0.2426, 0.6193]], "relaxed_in": "r²SCAN", "before_relaxation": {"source": "a calculated one, made by putting other elements into a structure from the Materials Project or the Crystallography Open Database and relaxing it with the learned potential PET-OMat", "space_group": "I-4", "cell": {"a": 5.677, "c": 10}, "sites": [["Ag", "2a", 0, 0, 0], ["Ag", "2c", 0, 0.5, 0.25], ["Be", "2b", 0, 0, 0.5], ["Ge", "2d", 0, 0.5, 0.75], ["S", "8g", 0.196, 0.241, 0.6187]]}}, "values": {"formation_energy_eV_per_atom": -0.533, "energy_above_hull_meV_per_atom": 0, "cohesive_energy_eV_per_atom": 3.69, "band_gap_eV": 1.96, "gap_is_direct": true, "least_direct_gap_eV": 1.96, "density_g_per_cm3": 4.47, "volume_Å3_per_atom": 19.76, "magnetic_order": "none", "dimensions_of_bonding": 3, "is_polar": false, "nearest_neighbours_Å": {"Be–S": 2.12, "Ge–S": 2.23, "Ag–S": 2.55}, "neighbours": {"Ag1": "4 S at 2.55 Å [AgS₄ tetrahedron, angles 102 to 125°]", "Ag2": "4 S at 2.56 Å [AgS₄ tetrahedron, angles 105 to 120°]", "Be": "4 S at 2.12 Å [BeS₄ tetrahedron]", "Ge": "4 S at 2.23 Å [GeS₄ tetrahedron]", "S": "1 Be at 2.12 Å, 1 Ge at 2.23 Å and 2 Ag at 2.55 and 2.56 Å"}, "shortest_distances_of_other_pairs_Å": {"Ag–Ag": 3.75, "Ag–Be": 3.75, "Ag–Ge": 3.75, "Be–Ge": 3.75}, "lowest_mixture_of_other_formulas": [{"formula": "Ag2GeS3", "space_group": "Cc", "share_of_atoms": 0.75, "formation_energy_eV_per_atom": -0.301, "structure_is_from": "our own calculations"}, {"formula": "BeS", "space_group": "F-43m", "share_of_atoms": 0.25, "formation_energy_eV_per_atom": -1.222, "structure_is_from": "the Materials Project"}], "energy_above_that_mixture_meV_per_atom": -2}, "notes_on_the_results": {"notes": ["Through its 4 S, each Ag shares corners with 4 Ag (Ag–S–Ag 94°), 4 Be and 4 Ge. Through its 4 S, Be shares corners with 8 Ag and 4 Ge. Through its 4 S, Ge shares corners with 8 Ag and 4 Be.", "The relaxed crystal is itself among the listed phases, one from Alexandria.", "No moments survive from a start with parallel spins.", "The band gap is direct, at Γ."]}, "run_times": {"relaxation_and_ground_state": ["r²SCAN single point, 2 runs (8 atoms): 8 s (4×4×4 k-mesh, spin-polarised) and 8 s (245 k-points) on 4 vCPUs (AMD EPYC).", "r²SCAN relaxation (8 atoms, 4×4×4 k-mesh, 4 steps): 7 s on 4 vCPUs (AMD EPYC).", "r²SCAN single point with band energies, 2 runs (8 atoms, 4×4×4 k-mesh): 7 s (bands at 28 k-points) and 9 s (bands at 62 k-points) on 4 vCPUs (AMD EPYC).", "Together these used 2.6 vCPU-minutes."]}}